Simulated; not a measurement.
{"title": "Infrared bands before and after a step. Co-reactant's ligand exchange, on α-cristobalite SiO₂(101) with 4.9 single silanols per nm²: first SiH₂I₂ binds at O–H and loses I as HI; and in this step H₂O replaces the grafted group's I with OH, releasing HI", "sort": "co-reactant's ligand exchange", "process": "Steps of this sort occur in a co-reactant's half-cycle of atomic layer deposition. These molecules and this surface are one of many combinations that were calculated for comparison, and need not be a working process.", "equation": "O–SiH₂I* + H₂O → O–SiH₂(OH)* + HI", "notation": "A star marks what is bound to the surface. The atoms before a grafted atom count the surface's hydrogens that its ligands have taken, and it may be bonded to more.", "surface": "α-cristobalite SiO₂(101) with 4.9 single silanols per nm², carrying the product of O–H* + SiH₂I₂ → O–SiH₂I* + HI. Its Si atom is bonded to one O of the face's own", "molecules": ["SiH₂I₂, diiodosilane", "H₂O, water", "HI, hydrogen iodide"], "series": [{"series": "on several surfaces: first SiH₂I₂ binds at X–H and loses I as HI; and in this step H₂O replaces the grafted group's I with OH, releasing HI", "what_changes": "the surface", "here": "α-cristobalite SiO₂(101) with 4.9 single silanols per nm²"}, {"series": "on α-cristobalite SiO₂(101) with 4.9 single silanols per nm²: first SiH₂L₂ binds at O–H and loses L as HL; and in this step H₂O replaces the grafted group's L with OH, releasing HL", "what_changes": "the ligand L", "here": "I"}, {"series": "on α-cristobalite SiO₂(101) with 4.9 single silanols per nm²: first a precursor of Si binds at O–H and loses I as HI; and in this step H₂O replaces the grafted group's I with OH, releasing HI", "what_changes": "the rest of the precursor", "here": "SiH₂I₂"}, {"series": "on α-cristobalite SiO₂(101) with 4.9 single silanols per nm²: first SiH₂I₂ binds at O–H and loses I as HI; and in this step H₂O replaces the grafted group's L with OH, releasing HL", "what_changes": "which ligand L reacts", "here": "I"}, {"series": "on α-cristobalite SiO₂(101) with 4.9 single silanols per nm²: first SiH₂I₂ binds at O–H and loses I as HI; and in this step HY replaces the grafted group's I with Y, releasing HI", "what_changes": "the molecule HY", "here": "H₂O"}], "method": {"structures": "The slab was cut from the bulk crystal, with two sheets of tetrahedra. Its lowest layers are held at the bulk's places, and their cut bonds are capped with H. Its top was annealed with the learned potential PET-MAD-S 1.6, and r²SCAN+rVV10 then chose among several forms. The cell has r²SCAN+rVV10's own lattice constants. A learned potential (or in a few steps a rule) proposed the step's product, and r²SCAN+rVV10 in our DFT code relaxed it and the surface before the step. Lower forms may exist. The periodic cell is 12.86 by 12.86 Å at 99°, with about 10 Å of vacuum along z. For this record each method relaxed all but the 40 held atoms again, in that same cell, by our quasi-Newton optimiser on VASP's forces, to 0.015 eV/Å unless a doubt says otherwise.", "dft": "Plane-wave PAW DFT in VASP 6.6.1, with a cutoff of 520 eV, the Γ point alone, Gaussian smearing of 0.01 eV, a dipole correction, and no spin unless a note says so. A value is r²SCAN+rVV10's unless it names another method.", "vibrations": "Each method's force constants are from central differences of its forces, at ±0.03 Å, or ±0.015 Å for an H on C, N, O, F or another H. Only the atoms whose positions are listed move: the added and the reacting groups, some other groups whose bond to H the step stretches, shortens or turns, and some of the atoms that hold them. The others are held in place, and atoms that a translation of the slab relates share their constants.", "bands": "A band gathers nearby modes with one assignment, and gives their summed intensity and their mean wavenumber, weighted by the intensities of r²SCAN+rVV10's modes. Another method's modes, and those with every moving H replaced by D, are matched by overlap, and left out where that is poor. Modes under 300 cm⁻¹ aren't given, nor the slab's own, nor most that are dark because like groups move out of phase. A band's coupling is the kinetic energy that the held neighbours would have as free masses, as a share of its own. It's stated from 4%, where the band is less sure, and the band is left out from 8%, or from 30% for a ligand's own motion. Some that are given still lie among the slab's own phonons, and would mix with them.", "assignments": "Our code makes the assignments, by each bond's share of the potential energy and the bends' kinetic energies. Shares are rough for bends, and for bonds in a ring or a bridge, so a name with a share under half is unsure too. “On” lists a group's bonded neighbours, and a dash says nothing of a bond's order. Symmetric and antisymmetric compare a bridge's bonds to like atoms, and otherwise the like bonds of the atom that is named first. A skeletal bend changes the directions of the named atom's bonds to heavy atoms. Its share is scaled down above 1100 cm⁻¹, where such motion is mostly recoil. A group is called hydrogen-bonded if its H points towards a C, N, O or F within 2.2 Å, and weakly so within 2.6 Å. Those limits are 2.3 and 2.9 Å for a heavier chalcogen or halogen, and 1.8 and 2.05 Å for a hydride. A force constant is the Cartesian one between the bond's two atoms, along the bond, and not a valence one.", "intensities": "An intensity is the usual double-harmonic one, per mole of cells, for only the named directions of the field. The normal one is from the slope of the whole cell's dipole, so it includes the slab's screening, and is that for a field in the vacuum. That slope is found from the forces in fields of ±0.1 V/Å in PBEsol, and otherwise from the displacements. The in-plane one sums both directions, from PBEsol's Born charges by perturbation theory, with no dipole correction. These are rough on so few k-points, and what their sum misses zero by is taken off the slab's own heavy atoms. ", "anharmonicity": "“With anharmonicity” is an estimate for stretches of H, which takes each bond as a Morse oscillator whose exponent is from DFT's forces at ±0.06 Å, with one exponent for all of a carbon's H. It's rough for hydrogen-bonded groups."}, "known_errors": ["Against 27 measured bands of groups on oxides and nitrides, mostly as powders or films, r²SCAN+rVV10's wavenumbers (with anharmonicity for stretches of H, and otherwise harmonic) are a median 1.5% off, or 27 cm⁻¹, with 11 too high. 25 are within 6%, and the worst is 9% off. Of 24 differences of 20 cm⁻¹ or more between like bands, 19 have the right sign, and their median error is 60%. 2 more measured bands couldn't be matched with a calculated one. 1 hadn't finished, and couldn't turn the verdict. That missed our marks, which were a median of 2.5%, nine in ten within 6%, four signs in five, and differences to 50%.", "Intensities weren't checked on surfaces. In 21 measured bands of 8 small gases, r²SCAN+rVV10's are a median 18% off, and lie between 0.7 and 1.6 times the measured ones, which are themselves unsure by 10 to 20%.", "On 10 structures, letting one more shell of atoms move moved the bands above 1200 cm⁻¹ by a median of under 0.1% (at most 0.9%), and moved or split the lower ones by a median 0.7% (at most 7.4%). The former's intensities of over 10 km/mol changed by a median of under 1% (at most 87%).", "On 10 structures, a cutoff of 800 eV with finer grids (or on a metal a finer k-mesh and semicore shells) moved the bands above 1200 cm⁻¹ by a median 0.4% (at most 0.9%), and moved or split the lower ones by a median 0.2% (at most 2.1%). The former's intensities of over 10 km/mol changed by a median 3% (at most 25%).", "Wavenumbers are unscaled, and are for this one structure at rest, with its periodic images moving in phase. Overtones, Fermi resonances, line widths, temperature, other conformers and sites, and coupling to groups that are held are all left out."], "before_the_step": {"moving_atoms": "Si₄H₄O₃I", "modes_given": "14 of 36", "bands": [{"assignment": "O–H stretch of OH on Si", "at": "O98", "modes": 1, "harmonic_per_cm": {"r²SCAN+rVV10": 3838, "rev-vdW-DF2": 3708, "PBEsol": 3735}, "with_anharmonicity_per_cm": 3653, "harmonic_with_D_per_cm": 2795, "in_plane_intensity_km_per_mol": {"PBEsol": 1.8}, "bond_Å": {"r²SCAN+rVV10": 0.96, "rev-vdW-DF2": 0.971, "PBEsol": 0.97}, "force_constant_eV_per_Å2": 50.4}, {"assignment": "O–H stretch of weakly hydrogen-bonded OH on Si", "at": "O106", "modes": 1, "harmonic_per_cm": {"r²SCAN+rVV10": 3694, "rev-vdW-DF2": 3542, "PBEsol": 3508}, "with_anharmonicity_per_cm": 3490, "harmonic_with_D_per_cm": 2691, "bond_Å": {"r²SCAN+rVV10": 0.967, "rev-vdW-DF2": 0.979, "PBEsol": 0.982}, "force_constant_eV_per_Å2": 46.8, "hydrogen_bond": "2.83 Å from H to I"}, {"assignment": "antisymmetric Si–H stretch of SiH₂ on I and O", "at": "Si112", "modes": 1, "harmonic_per_cm": {"r²SCAN+rVV10": 2279, "rev-vdW-DF2": 2209, "PBEsol": 2203}, "with_anharmonicity_per_cm": 2201, "harmonic_with_D_per_cm": 1650, "normal_intensity_km_per_mol": {"r²SCAN+rVV10": 11, "rev-vdW-DF2": 10, "PBEsol": 10}, "in_plane_intensity_km_per_mol": {"PBEsol": 66}, "bond_Å": {"r²SCAN+rVV10": 1.472, "rev-vdW-DF2": 1.483, "PBEsol": 1.488}, "force_constant_eV_per_Å2": 17.8}, {"assignment": "symmetric Si–H stretch of SiH₂ on I and O", "at": "Si112", "modes": 1, "harmonic_per_cm": {"r²SCAN+rVV10": 2265, "rev-vdW-DF2": 2191, "PBEsol": 2186}, "with_anharmonicity_per_cm": 2187, "harmonic_with_D_per_cm": 1619, "normal_intensity_km_per_mol": {"r²SCAN+rVV10": 6.2, "rev-vdW-DF2": 5.5, "PBEsol": 4.7}, "in_plane_intensity_km_per_mol": {"PBEsol": 50}, "bond_Å": {"r²SCAN+rVV10": 1.472, "rev-vdW-DF2": 1.483, "PBEsol": 1.488}, "force_constant_eV_per_Å2": 17.8}, {"assignment": "antisymmetric Si–O stretch of O on two Si", "at": "O105", "modes": 1, "harmonic_per_cm": {"r²SCAN+rVV10": 1172, "rev-vdW-DF2": 1131, "PBEsol": 1140}, "harmonic_with_D_per_cm": 1167, "bond_Å": {"r²SCAN+rVV10": 1.611, "rev-vdW-DF2": 1.624, "PBEsol": 1.621}, "force_constant_eV_per_Å2": 27.9}, {"assignment": "scissor of SiH₂ on I and O", "at": "Si112", "modes": 1, "harmonic_per_cm": {"r²SCAN+rVV10": 970, "rev-vdW-DF2": 931, "PBEsol": 910}}, {"assignment": "Si–O stretch of OH on Si", "at": "O98 O106", "share_percent": 68, "mixed_with": "motion of the slab's own bonds (20%)", "modes": 2, "harmonic_per_cm": {"r²SCAN+rVV10": 947, "rev-vdW-DF2": 921, "PBEsol": 929}, "range_per_cm": [940, 962], "by_field_per_cm": {"normal": 944, "in_plane": 950}, "harmonic_with_D_per_cm": 924, "bond_Å": {"r²SCAN+rVV10": 1.626, "rev-vdW-DF2": 1.64, "PBEsol": 1.635}, "force_constant_eV_per_Å2": 26.9}, {"assignment": "bend of OH on Si", "at": "O106", "share_percent": 42, "mixed_with": "Si–O stretch of OH on Si (32%)", "modes": 1, "harmonic_per_cm": {"r²SCAN+rVV10": 908, "rev-vdW-DF2": 884, "PBEsol": 890}}, {"assignment": "wag of SiH₂ on I and O", "at": "Si112", "share_percent": 60, "mixed_with": "bend of OH on Si (17%)", "modes": 1, "harmonic_per_cm": {"r²SCAN+rVV10": 866, "rev-vdW-DF2": 835, "PBEsol": 826}}, {"assignment": "bend of OH on Si", "at": "O98", "share_percent": 60, "mixed_with": "motion of the slab's own bonds (22%)", "coupling_percent": 7, "modes": 1, "harmonic_per_cm": {"r²SCAN+rVV10": 839, "rev-vdW-DF2": 819, "PBEsol": 808}}, {"assignment": "twist of SiH₂ on I and O", "at": "Si112", "share_percent": 61, "mixed_with": "rock of SiH₂ on I and O (17%)", "modes": 1, "harmonic_per_cm": {"r²SCAN+rVV10": 735, "rev-vdW-DF2": 700, "PBEsol": 690}, "harmonic_with_D_per_cm": 546}, {"assignment": "rock of SiH₂ on I and O", "at": "Si112", "share_percent": 61, "mixed_with": "twist of SiH₂ on I and O (21%); skeletal bend at SiH₂ on I and O (16%)", "modes": 1, "harmonic_per_cm": {"r²SCAN+rVV10": 592, "rev-vdW-DF2": 558, "PBEsol": 547}, "harmonic_with_D_per_cm": 440}, {"assignment": "Si–I stretch of I on Si", "at": "I115", "share_percent": 69, "mixed_with": "skeletal bend at SiH₂ on I and O (23%)", "coupling_percent": 19, "modes": 1, "harmonic_per_cm": {"r²SCAN+rVV10": 356, "rev-vdW-DF2": 340, "PBEsol": 348}, "harmonic_with_D_per_cm": 345, "bond_Å": {"r²SCAN+rVV10": 2.47, "rev-vdW-DF2": 2.487, "PBEsol": 2.47}, "force_constant_eV_per_Å2": 8.1}], "strongest_left_out_for_their_coupling": ["torsion of OH on Si"], "positions_Å": "Si74 1.16 10.61 11.10; Si81 5.08 12.31 11.51; Si82 1.31 15.46 11.52; O98 1.27 11.36 12.54; H102 1.01 10.89 13.34; O105 4.96 11.58 12.94; O106 0.93 14.80 12.96; H109 1.52 14.15 13.35; Si112 4.24 11.04 14.28; H113 3.23 10.00 13.99; H114 5.26 10.58 15.23; I115 3.05 12.90 15.38"}, "after_the_step": {"moving_atoms": "Si₄H₅O₄", "modes_given": "17 of 39", "bands": [{"assignment": "O–H stretch of OH on Si", "at": "O106", "modes": 1, "harmonic_per_cm": {"r²SCAN+rVV10": 3768, "rev-vdW-DF2": 3630, "PBEsol": 3643}, "with_anharmonicity_per_cm": 3577, "harmonic_with_D_per_cm": 2744, "bond_Å": {"r²SCAN+rVV10": 0.965, "rev-vdW-DF2": 0.976, "PBEsol": 0.976}, "force_constant_eV_per_Å2": 48.8}, {"assignment": "O–H stretch of hydrogen-bonded OH on Si", "at": "O116", "modes": 1, "harmonic_per_cm": {"r²SCAN+rVV10": 3611, "rev-vdW-DF2": 3467, "PBEsol": 3361}, "with_anharmonicity_per_cm": 3402, "harmonic_with_D_per_cm": 2629, "bond_Å": {"r²SCAN+rVV10": 0.973, "rev-vdW-DF2": 0.985, "PBEsol": 0.992}, "force_constant_eV_per_Å2": 44.3, "hydrogen_bond": "1.97 Å from H to O"}, {"assignment": "O–H stretch of hydrogen-bonded OH on Si", "at": "O98", "modes": 1, "harmonic_per_cm": {"r²SCAN+rVV10": 3440, "rev-vdW-DF2": 3285, "PBEsol": 3161}, "with_anharmonicity_per_cm": 3200, "harmonic_with_D_per_cm": 2507, "bond_Å": {"r²SCAN+rVV10": 0.98, "rev-vdW-DF2": 0.993, "PBEsol": 1.001}, "force_constant_eV_per_Å2": 41.0, "hydrogen_bond": "1.81 Å from H to O"}, {"assignment": "Si–H stretch of SiH₂ on two O", "at": "Si112", "modes": 2, "harmonic_per_cm": {"r²SCAN+rVV10": 2255, "rev-vdW-DF2": 2192, "PBEsol": 2186}, "range_per_cm": [2245, 2265], "with_anharmonicity_per_cm": 2178, "harmonic_with_D_per_cm": 1622, "normal_intensity_km_per_mol": {"r²SCAN+rVV10": 55, "rev-vdW-DF2": 50, "PBEsol": 48}, "in_plane_intensity_km_per_mol": {"PBEsol": 160}, "bond_Å": {"r²SCAN+rVV10": 1.475, "rev-vdW-DF2": 1.485, "PBEsol": 1.49}, "force_constant_eV_per_Å2": 17.2}, {"assignment": "antisymmetric Si–O stretch of O on two Si", "at": "O105", "modes": 1, "harmonic_per_cm": {"r²SCAN+rVV10": 1184, "rev-vdW-DF2": 1144, "PBEsol": 1152}, "harmonic_with_D_per_cm": 1179, "bond_Å": {"r²SCAN+rVV10": 1.61, "rev-vdW-DF2": 1.622, "PBEsol": 1.62}, "force_constant_eV_per_Å2": 27.8}, {"assignment": "bend of OH on Si", "at": "O98", "modes": 1, "harmonic_per_cm": {"r²SCAN+rVV10": 1112, "rev-vdW-DF2": 1107, "PBEsol": 1139}, "harmonic_with_D_per_cm": 820}, {"assignment": "bend of OH on Si", "at": "O116", "modes": 1, "harmonic_per_cm": {"r²SCAN+rVV10": 1034, "rev-vdW-DF2": 1021, "PBEsol": 1050}, "harmonic_with_D_per_cm": 782}, {"assignment": "scissor of SiH₂ on two O", "at": "Si112", "modes": 1, "harmonic_per_cm": {"r²SCAN+rVV10": 984, "rev-vdW-DF2": 947, "PBEsol": 930}}, {"assignment": "Si–O stretch of OH on Si", "at": "O98 O106", "share_percent": 57, "mixed_with": "motion of the slab's own bonds (20%); bend of OH on Si (18%)", "modes": 2, "harmonic_per_cm": {"r²SCAN+rVV10": 953, "rev-vdW-DF2": 925, "PBEsol": 939}, "range_per_cm": [951, 960], "by_field_per_cm": {"normal": 951, "in_plane": 957}, "bond_Å": {"r²SCAN+rVV10": 1.624, "rev-vdW-DF2": 1.638, "PBEsol": 1.633}, "force_constant_eV_per_Å2": 27.0}, {"assignment": "wag of SiH₂ on two O", "at": "Si112", "share_percent": 56, "mixed_with": "Si–O stretch of OH on Si (24%)", "modes": 1, "harmonic_per_cm": {"r²SCAN+rVV10": 941, "rev-vdW-DF2": 902, "PBEsol": 894}, "normal_intensity_km_per_mol": {"r²SCAN+rVV10": 0.1, "rev-vdW-DF2": 3.1, "PBEsol": 6.2}}, {"assignment": "Si–O stretch of OH on Si", "at": "O106 O116", "share_percent": 69, "mixed_with": "bend of OH on Si (16%)", "modes": 2, "harmonic_per_cm": {"r²SCAN+rVV10": 889, "rev-vdW-DF2": 859, "PBEsol": 867}, "range_per_cm": [871, 898], "by_field_per_cm": {"normal": 894, "in_plane": 887}, "bond_Å": {"r²SCAN+rVV10": 1.639, "rev-vdW-DF2": 1.655, "PBEsol": 1.651}, "force_constant_eV_per_Å2": 25.7}, {"assignment": "twist of SiH₂ on two O", "at": "Si112", "modes": 1, "harmonic_per_cm": {"r²SCAN+rVV10": 781, "rev-vdW-DF2": 746, "PBEsol": 744}, "harmonic_with_D_per_cm": 570}, {"assignment": "torsion of OH on Si", "at": "O98 O116", "share_percent": 75, "coupling_percent": 6, "modes": 2, "harmonic_per_cm": {"r²SCAN+rVV10": 614, "rev-vdW-DF2": 614}, "range_per_cm": [601, 632], "by_field_per_cm": {"normal": 601, "in_plane": 618}, "harmonic_with_D_per_cm": 455}], "strongest_left_out_for_their_coupling": ["torsion of OH on Si", "symmetric Si–O stretch of O on two Si", "skeletal bend at SiH₂ on two O"], "positions_Å": "Si74 1.20 10.60 11.13; Si81 5.09 12.32 11.54; Si82 1.31 15.42 11.50; O98 1.35 11.25 12.61; O105 4.99 11.69 13.01; O106 0.95 14.71 12.92; H109 1.34 13.84 13.10; Si112 4.45 10.98 14.36; H113 5.60 10.32 15.01; H114 3.79 11.98 15.22; O116 3.28 9.87 14.01; H117 1.90 10.72 13.22; H118 3.63 9.09 13.55"}, "difference_spectrum": {"about": "r²SCAN+rVV10's harmonic spectrum of the moving groups alone, after the step less before, for a field along the normal, with Gaussian lines 20 cm⁻¹ wide at half height. These are its largest peaks above 1070 cm⁻¹ that come from the bands given, each as the km/mol of one line of the same height. A band that only shifts makes a loss beside a gain, though one of the two can be too low or too weak to be listed. Gases aren't included. Nor are any groups that were held, whose intensities can change by as much or more, as an adsorbate screens or turns them.", "peaks": [{"per_cm": 3838, "mostly": "O–H stretch of OH on Si"}, {"per_cm": 3768, "mostly": "O–H stretch of OH on Si"}, {"per_cm": 3694, "mostly": "O–H stretch of weakly hydrogen-bonded OH on Si"}, {"per_cm": 3611, "mostly": "O–H stretch of hydrogen-bonded OH on Si"}, {"per_cm": 3440, "mostly": "O–H stretch of hydrogen-bonded OH on Si"}, {"per_cm": 2284, "loss": 7.4, "mostly": "antisymmetric Si–H stretch of SiH₂ on I and O"}, {"per_cm": 2261, "mostly": "Si–H stretch of SiH₂ on two O"}, {"per_cm": 2248, "gain": 27, "mostly": "Si–H stretch of SiH₂ on two O"}, {"per_cm": 1188, "mostly": "antisymmetric Si–O stretch of O on two Si"}, {"per_cm": 1169, "mostly": "antisymmetric Si–O stretch of O on two Si"}, {"per_cm": 1112, "mostly": "bend of OH on Si"}], "held_groups": "By PBEsol's forces in fields of ±0.1 V/Å, and with each bond as a local mode, the held bonds' stretches' summed normal intensity goes from 36 to 32 km/mol for 5 O–H."}, "run_times": ["r²SCAN+rVV10 relaxation in VASP, after a rough warm-up in PBEsol, 2 runs (115 to 116 atoms): 548 to 963 s each on 32 vCPUs (AMD EPYC).", "r²SCAN+rVV10 force constants and dipole derivatives by finite differences in VASP, after a rough warm-up in PBEsol, 12 runs (115 to 116 atoms): 897 to 8,539 s each on 32 vCPUs (AMD EPYC, Intel Xeon).", "rev-vdW-DF2 relaxation in VASP, after a rough warm-up in PBEsol, 2 runs (115 to 116 atoms): 925 to 1,421 s each on 16 vCPUs (AMD EPYC).", "rev-vdW-DF2 force constants and dipole derivatives by finite differences in VASP, after a rough warm-up in PBEsol, 11 runs (115 to 116 atoms): 802 to 8,713 s each on 16 vCPUs (AMD EPYC, Intel Xeon).", "PBEsol relaxation in VASP, after a rough warm-up in PBEsol, 2 runs (115 to 116 atoms): 804 to 950 s each on 16 vCPUs (AMD EPYC).", "PBEsol force constants and dipole derivatives by finite differences in VASP, after a rough warm-up in PBEsol, 11 runs (115 to 116 atoms): 581 to 3,087 s each on 16 vCPUs (AMD EPYC, Intel Xeon).", "PBEsol Born charges by perturbation theory in VASP, after a rough warm-up in PBEsol, 2 runs (115 to 116 atoms): 1,940 to 3,315 s each on 16 vCPUs (AMD EPYC, Intel Xeon).", "PBEsol forces in two fields along the normal in VASP, after a rough warm-up in PBEsol, 2 runs (115 to 116 atoms): 302 to 338 s each on 16 vCPUs (AMD EPYC, Intel Xeon)."]}